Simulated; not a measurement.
{"formula": "Sb2TeSe2", "space_group": "R3m", "property": "surface energy and band edges", "of": {"face": "(0 0 0 1)", "terminations": ["Se, with Sb at 1.50 Å beneath it as cut", "Te, with Sb at 1.76 Å beneath it as cut"]}, "method": {"name": "r²SCAN+rVV10 on a slab", "program": "dft"}, "notes": ["The cut breaks no bond between nearest neighbours.", "The slab's two sides differ, so its energy and stress are their means, and any pair of numbers is in the order of the terminations.", "The slab is bare and stoichiometric. A learned potential (PET-OMat) chose its cut.", "The values leave out spin–orbit coupling.", "The remaining notes are on the crystal's structure and ground state.", "The ground state's two gaps alone don't show whether spin–orbit coupling has inverted the bands.", "Without spin–orbit coupling, a narrow gap in r²SCAN+rVV10 of a compound of Sb, Te, Hg or Tl can be too wide as well as too narrow.", "With spin–orbit coupling a gap in r²SCAN+rVV10 is usually too narrow, unless the bands are inverted, so it needn't be nearer the real one than the gap without."], "caution": "Some of these results are doubtful; see the notes after them.", "values": {"mean_surface_energy_J_per_m2": null, "ionisation_energy_eV": null, "electron_affinity_eV": null}, "structure": {"cell": {"a": 4.116, "c": 29.681}, "sites": [["Sb", "3a", 0, 0, 0], ["Sb", "3a", 0, 0, 0.2097], ["Te", "3a", 0, 0, 0.3928], ["Se", "3a", 0, 0, 0.6041], ["Se", "3a", 0, 0, 0.8258]], "relaxed_in": "r²SCAN+rVV10", "starting_structure": "a calculated one from the Materials Project", "slab": {"atoms": 15, "thickness_A": 29.7, "surface_cell": {"a": 4.12, "b": 4.12, "gamma": 120.0}}}, "ground_state": {"method": "r²SCAN+rVV10", "program": "dft", "energy_above_hull_meV_per_atom": 9, "magnetic_order": "none"}, "notes_on_the_results": {"notes": ["As cut, the slab seems to have an electric field inside, from a polar cut or from charge that passes between its sides, and it wasn't relaxed. Another termination of this face needn't have one. Such a field tilts a slab's levels, and makes its energy depend on its thickness. So its figures are unreliable, and none is given as a value.", "The remaining notes are on the crystal's structure and ground state.", "Learned potentials relaxed some other structures of this formula and put them higher, and DFT didn't calculate them, so one may still be lower."], "on_the_method": {"known_error": "None applies, since it gives no value."}}, "run_times": {"this_property": ["The learned potential PET-OMat, first guess at the structure, which DFT may not use (5 atoms): 8 s on 4 vCPUs (Intel Xeon).", "The learned potential PET-OMat, screening and relaxations of candidate slabs (at most 128 atoms, 13 faces): 1.9 min on 16 vCPUs (AMD EPYC).", "r²SCAN+rVV10 single point, 3 runs: from 31 s (5 atoms, 196 k-points) to 1.8 min (5 atoms, 1,372 k-points) on 4 vCPUs (Intel Xeon), summing to 3.9 min.", "r²SCAN+rVV10 single point (15 atoms, 196 k-points, cell with vacuum): 23 s on 16 vCPUs (AMD EPYC).", "r²SCAN+rVV10 single point with band energies, 2 runs (5 atoms, bands at 1 k-point): 12 s (121 k-points) and 23 s (144 k-points) on 4 vCPUs.", "HSE06 single point with band energies (5 atoms, 121 k-points, bands at 7 k-points): 1.9 min on 16 vCPUs (AMD EPYC).", "Together these used 86 vCPU-minutes."]}}